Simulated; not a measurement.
{"step": "SiHCH3* → SiCH3* + H*", "face": "NiSi(111)", "about": "Part of a network of reactions for the thermal atomic layer deposition of NiSi on itself. The slab was cut from the crystal at rev-vdW-DF2's lattice (a = 5.156, b = 3.364, c = 5.600 Å), and is 8.2 Å thick, with its lowest 57% of atoms held and Ni and Si outermost. In rev-vdW-DF2 it had the lowest surface energy, by only 1 to 3%, of 39 endings of 9 low-index faces that aren't polar, each in its smallest cell, at chemical potentials midway between those of the film's equilibria with its two neighbouring solids. In rev-vdW-DF2's tests of this slab with Cl, CO and an adatom, a finer k-mesh than the energies' moved an energy of adsorption by up to 0.01 eV (0.8%), a wider cell (where the site was the same) by 0.009 eV (0.7%), and more held layers by 0.03 eV (2.3%), where the percentages are of those energies' mean size.", "method": "Plane-wave PAW DFT in our DFT code. rev-vdW-DF2 made the structures and vibrations, from starts that learned potentials proposed, and r²SCAN+rVV10, optB88-vdW and RPBE are single points on those structures. optB88-vdW is close kin to rev-vdW-DF2, so their agreement shows little, and RPBE has no dispersion, so it binds large fragments too weakly. A star marks what is adsorbed. Each fragment is alone in its cell on a clean face, where a film that grows is crowded and rough. Energies are electronic, with no zero-point energy unless they say so. The slab is Ni42Si48, with its lowest 51 atoms held, in a cell of 1.16 nm² by 25 Å, with a dipole correction. Its k-mesh is 2×2 shifted for structures and 3×3 shifted for energies, which are extrapolated from a Gaussian smearing of 0.2 eV. Each energy had a search for lower electronic states. rev-vdW-DF2's also tested for a magnet, and the other methods have spin only where it found one. Wavenumbers are with the slab held still, so by the reduced mass the stretch of a bond to one of its atoms is too low, by up to about half where that atom is much the lighter. Reactants and products are each at their lowest found, and apart, from runs that aren't among those timed here. Atoms count as bonded within 1.22 times the sum of their covalent radii plus 0.1 Å, and hollows of different stacking aren't told apart.", "search": "The learned potential PET-MAD began 18 scans and 40 guesses with the bonds half made, and refined the lowest, which it also tried at 24 other places. Another learned potential climbed from 32 copies of the lowest tops. DFT tried 3 of the lowest paths, and a lower one may exist. Moves between sites and conformers are taken to be faster than the step. One calculator jumped between all these structures, which is the likely cause of any warning on its trajectory's energy.", "known_errors": ["Against 15 barriers of small molecules on Ru, Rh, Ir and NiAl, derived from measurements (three are those of functionals that match molecular beams, one of them RPBE), the mean absolute error was 0.41 eV (46% of the mean size) in rev-vdW-DF2, 0.50 (55%) in r²SCAN+rVV10, 0.35 (39%) in optB88-vdW and 0.16 (18%) in RPBE. On average rev-vdW-DF2 put the 7 from the gas 0.56 eV (77%) too low, the 5 splittings on the surface 0.29 eV (31%) too low and the 3 recombinations 0.28 eV (22%) too high. In rev-vdW-DF2, 29 differences between them of over 0.2 eV (0.87 on average) were 58% off, and 86% had the right sign. So rev-vdW-DF2 missed our pass mark (0.2 eV and 25%, with differences under 50% off and 85% right in sign). RPBE met it. Trends between faces are barely tested. No measured case had a halogen, a precursor or a large ligand, or was on Mo or a silicide.", "A random 162 steps were searched again on PET-MAD alone, about three times as hard and from another seed. In rev-vdW-DF2 its top was over 0.1 eV lower (about 14% of a typical barrier) in 24, and that much higher in 11. Only 10 of the lower ones were converged saddles that lead to the products, and those were at most 0.5 eV lower.", "As a test of the program alone, VASP made r²SCAN+rVV10 single points on the same structures for 1099 steps of smaller fragments without spin. Its barriers differed from our DFT code's by a mean 0.004 eV (0.6% of their mean size), and by at most 0.03."], "outcome": "The top is a saddle that was converged on DFT's forces, with a negative curvature along its mode. DFT relaxations from its two sides gave the structures before and after it. Those could stop at 0.05 eV/Å, so either may be a shelf and no true minimum. The saddle's mode hardly changes the reacting Si–H distance, so it's mainly another motion, such as a turn, a slide or an approach to the slab.", "top_above_the_reactants_eV": {"rev-vdW-DF2": 0.32, "r²SCAN+rVV10": 0.23, "optB88-vdW": 0.47, "RPBE": 0.33, "range": "0.24 eV, 71% of their mean size (0.24 eV without RPBE)"}, "reaction_energy_eV": {"rev-vdW-DF2": -0.91, "r²SCAN+rVV10": -1.14, "optB88-vdW": -0.8, "RPBE": -0.86, "range": "0.34 eV, 37% of their mean size (0.34 eV without RPBE)", "signs": "agree"}, "rates": {"about": "By transition-state theory, at kT/h over the highest in free energy of the top and the two sides, with no tunnelling, diffusion or count of equivalent paths. Where two fragments meet, a constant is per site, and is to be multiplied by both coverages. The adsorbate's atoms vibrate harmonically on a rigid slab, with imaginary modes and those under 50 cm⁻¹ raised to that, which understates the entropy of what is loosely bound.", "°C": [200, 300, 400], "forward": {"rev-vdW-DF2_zero_point_change_to_the_top_eV": -0.05, "rev-vdW-DF2_prefactor_over_the_top_at_300_°C_per_s": "5.5e+12", "log10_rate_constant_per_s": {"rev-vdW-DF2": [9.9, 10.4, 10.8], "r²SCAN+rVV10": [10.7, 11.1, 11.4], "optB88-vdW": [8.2, 9.1, 9.6], "RPBE": [9.7, 10.3, 10.7], "range": [2.5, 2.0, 1.8], "range_without_RPBE": [2.5, 2.0, 1.8]}}, "backward": {"rev-vdW-DF2_zero_point_change_to_the_top_eV": -0.04, "rev-vdW-DF2_prefactor_over_the_top_at_300_°C_per_s": "6.1e+12", "log10_rate_constant_per_s": {"rev-vdW-DF2": [0.1, 2.4, 3.9], "r²SCAN+rVV10": [-1.4, 1.1, 2.9], "optB88-vdW": [-0.3, 2.0, 3.7], "RPBE": [0.5, 2.7, 4.2], "range": [1.9, 1.6, 1.3], "range_without_RPBE": [1.5, 1.3, 1.0]}}}, "in_rev-vdW-DF2": {"apart": {"SiHCH3*": "Si to 2 Si", "SiCH3*": "Si to 2 Ni and 3 Si", "H*": "H to 1 Si"}, "along_the_path": {"before": {"eV_against_the_top_on_the_structures_mesh": -0.01, "parting_Si5–H6_Å": 1.82, "bonded": "Si to 1 Ni and 2 Si; H to 1 Ni"}, "top": {"eV_against_the_top_on_the_structures_mesh": 0.0, "parting_Si5–H6_Å": 1.85, "bonded": "Si to 1 Ni and 3 Si; H to 1 Ni"}, "after": {"eV_against_the_top_on_the_structures_mesh": -0.24, "parting_Si5–H6_Å": 2.76, "bonded": "Si to 1 Ni and 3 Si; H to 2 Ni and 1 Si"}}, "at_the_top": {"bonds_to_the_slab_Å": {"Si5–Ni(s)": [2.3], "Si5–Si(s)": [2.38, 2.42, 2.87], "H6–Ni(s)": [1.52]}, "own_bonds_Å": {"C1–H2": 1.1, "C1–H3": 1.1, "C1–H4": 1.1, "C1–Si5": 1.89, "Si5–H6": 1.85}, "bader_charge_e": 0.21, "bader_charges_e": {"C1": -0.71, "H2": 0.03, "H3": 0.03, "H4": 0.03, "Si5": 1.1, "H6": -0.28}, "work_function_eV": {"clean": 4.92, "with_it": 4.58}, "d_band_centre_of_the_bonded_atoms_when_clean_eV": -1.9, "largest_move_of_a_slab_atom_Å": 1.24, "wavenumbers_cm-1": "152i 87 115 152 193 246 282 664 679 733 774 1220 1393 1398 1741 2940 3016 3036", "structure_Å": "C1 0.00 0.00 2.76; H2 1.05 -0.02 3.09; H3 -0.54 0.79 3.30; H4 -0.47 -0.97 3.01; Si5 -0.08 0.26 0.90; H6 -1.81 0.90 1.08; Si(s) -1.26 -1.88 -0.62; Ni(s) -2.01 0.42 -0.35; Si(s) 0.72 2.18 -0.26; Si(s) 1.71 -0.85 -0.29"}}, "notes_on_the_results": {"doubts": ["The top moves an atom of the slab by 1.24 Å, so it doesn't simply lie on the face as that was cut."]}, "run_times": ["a search for a fragment's poses with the learned potential PET-MAD (96 atoms): 231 s on 16 vCPUs (AMD EPYC).", "a search for a step's saddles with the learned potential PET-MAD (96 atoms): 790 s on 16 vCPUs (AMD EPYC).", "rev-vdW-DF2 search for a saddle and its ends in our DFT code, with the learned potential PET-MAD choosing the steps, 2 runs (96 atoms): 541 to 637 s each on 16 vCPUs (AMD EPYC).", "rev-vdW-DF2 relaxation of a slab in our DFT code (90 atoms): 40 s on 16 vCPUs (AMD EPYC).", "rev-vdW-DF2 single point on a slab in our DFT code, with a search for lower electronic states, 3 runs (90 to 96 atoms): 27 to 308 s each on 16 vCPUs (AMD EPYC).", "r²SCAN+rVV10 single point on a slab in our DFT code, with a search for lower electronic states, 2 runs (90 to 96 atoms): 126 to 193 s each on 16 vCPUs (AMD EPYC).", "optB88-vdW single point on a slab in our DFT code, with a search for lower electronic states, 2 runs (90 to 96 atoms): 44 to 73 s each on 16 vCPUs (AMD EPYC).", "RPBE single point on a slab in our DFT code, with a search for lower electronic states, 2 runs (90 to 96 atoms): 29 to 43 s each on 16 vCPUs (AMD EPYC).", "searches for saddles and their ends with a learned potential, and not DFT (96 atoms): 21 s on one shared H100.", "rev-vdW-DF2 force constants of an adsorbate by finite differences in our DFT code (96 atoms): 718 s on 16 vCPUs (AMD EPYC)."]}